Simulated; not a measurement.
{"formula": "CoPt", "space_group": "P4/mmm", "property": "vacancy", "of": {"defect": "Co vacancy", "charge": 0}, "method": {"name": "r²SCAN supercell, relaxed in a fixed cell", "program": "dft", "known_error": "In 25 pure metals the vacancy's energy was 0.3 eV from the measured one on average and up to 1.1 eV off; no alloy or metallic compound was checked, and of magnetic compounds only two oxides, whose O vacancies were 0.3 and 0.9 eV too high."}, "notes": ["The values leave out spin–orbit coupling.", "The remaining notes are on the crystal's structure and ground state.", "r²SCAN puts the magnetic metals Cr, Fe and Co too low in energy beside many of their compounds, so one that has been made can seem unstable, most of all where that element is among its competing phases.", "r²SCAN can give a metal moments that are too large, or that the real one lacks, and can choose the wrong order."], "values": {"formation_energy_with_its_atom_put_in_its_element_eV": null, "element_as": null, "change_of_net_moment_muB": null}, "structure": {"cell": {"a": 2.675, "c": 3.732}, "sites": [["Co", "1a", 0, 0, 0], ["Pt", "1d", 0.5, 0.5, 0.5]], "relaxed_in": "r²SCAN", "starting_structure": "a measured one from the Crystallography Open Database"}, "ground_state": {"method": "r²SCAN", "program": "dft", "energy_above_hull_meV_per_atom": 3, "magnetic_order": "ferromagnetic"}, "notes_on_the_results": {"notes": ["Its energy isn't settled. Its run on the final, finer k-points didn't finish, which leaves only its energy on the relaxation's. In a supercell of 64 atoms that repeats every 10.6 Å, the calculation gave 1.25 eV for the vacancy, against ferromagnetic fcc Co (space group Fm-3m, lower in r²SCAN than its usual form). The cell's net moment changed by −2.05 μB. A lone vacancy's energy in this crystal may be very different, so nothing here counts as a value. A learned potential (PET-OMat) gave DFT its first guess."]}, "run_times": {"this_property": ["The learned potential PET-OMat, relaxations of a supercell with a vacancy (63 atoms, 1 defect position): 29 s on 16 vCPUs (AMD EPYC).", "r²SCAN relaxation in a fixed cell, with its SCF unconverged (63 atoms, 16 k-points, spin-polarised): 11 min on 16 vCPUs (Intel Xeon).", "r²SCAN relaxation in a fixed cell (63 atoms, 16 k-points, spin-polarised, 4 steps): 47 min on 32 vCPUs (AMD EPYC).", "r²SCAN relaxation in a fixed cell (64 atoms, 16 k-points, spin-polarised, 3 steps): 6.0 min on 16 vCPUs (AMD EPYC).", "r²SCAN single point, 2 runs (2 atoms, spin-polarised): 5 s (512 k-points) and 28 s (6,144 k-points) on 4 vCPUs (Intel Xeon).", "r²SCAN single point (63 atoms, 16 k-points, spin-polarised): 23 min on 32 vCPUs (AMD EPYC).", "r²SCAN single point, with its SCF unconverged, 3 runs (63 atoms, spin-polarised): from 4.9 min (16 k-points) to 2.5 h (192 k-points) on 16 vCPUs, summing to 4.6 h.", "r²SCAN single point, out of memory (63 atoms, 192 k-points, spin-polarised): 5 s on 32 vCPUs (AMD EPYC).", "Together these used 115 vCPU-hours.", "Its runs, timed or not, include those on the perfect crystal, but not any shared ones behind its element's energy."]}}